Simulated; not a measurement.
{"formula": "AgNb2F12", "space_group": "P-1", "property": "magnetic ordering temperature, exchange couplings and magnons", "method": {"name": "r²SCAN+rVV10 fit to collinear orders' energies, with a classical Monte Carlo", "program": "The DFT code and UppASD 6.0.2", "known_error": "Our tests had too few crystals with such spins to give its error."}, "notes": ["These values belong to the calculated collinear order, which may well not be the real one, and another order would have others.", "The couplings are from the energies of collinear orders, with the relaxed crystal held. 14 runs were made, in cells of up to 30 atoms. The k-meshes have 24 to 36 points.", "The Curie–Weiss temperature is much rougher than an ordering temperature, and can have the wrong sign where couplings compete.", "A coupling's neighbours are the number of such pairs that an atom of its first site has, on average.", "With the same couplings, quantum spins S would have mean-field and Curie–Weiss temperatures (S + 1)/S times as large as these classical ones.", "The remaining notes are on the crystal's structure and ground state.", "Without a U, the gap in r²SCAN+rVV10 of a compound with moments on an open d shell can be several times too narrow.", "r²SCAN+rVV10 can choose the wrong magnetic order, or give one to a crystal that really has none."], "caution": "Some of these results are doubtful; see the notes after them.", "values": {"curie_temperature_K": 0.64, "mean_field_temperature_K": 2.5, "curie_weiss_temperature_K": 2.5, "model_keeps_the_order": true, "magnon_bandwidth_meV": 2.5, "mean_spins_with_what_they_induce_μB": {"Ag": 1.0}, "chief_couplings": [{"pair": "Ag–Ag", "distance_Å": 4.97, "neighbours": 2, "J_meV": 0.02}, {"pair": "Ag–Ag", "distance_Å": 5.42, "neighbours": 2, "J_meV": 0.29}, {"pair": "Ag–Ag", "distance_Å": 5.62, "neighbours": 2, "J_meV": 0.0}]}, "structure": {"cell": {"a": 4.973, "b": 5.422, "c": 8.81, "alpha": 76.46, "beta": 88.35, "gamma": 65.26}, "sites": [["Ag", "1a", 0, 0, 0], ["Nb", "2i", 0.2326, 0.5262, 0.7211], ["F", "2i", 0.1677, 0.2449, 0.2736], ["F", "2i", 0.1807, 0.2804, 0.6239], ["F", "2i", 0.1997, 0.2779, 0.9244], ["F", "2i", 0.2873, 0.7415, 0.8659], ["F", "2i", 0.2954, 0.7512, 0.5453], ["F", "2i", 0.3526, 0.6892, 0.2254]], "relaxed_in": "r²SCAN+rVV10", "starting_structure": "a guess, made by putting other elements into another crystal's structure, and relaxing or resizing it with learned potentials"}, "ground_state": {"method": "r²SCAN+rVV10", "program": "dft", "energy_above_hull_meV_per_atom": 0, "magnetic_order": "ferromagnetic", "kind_of_order_is_decided_in_this_method": false}, "notes_on_the_results": {"notes": ["They are fitted to E = −Σ J e·e over pairs of unit vectors, so a positive J favours parallel spins. There are 5 couplings, out to 9.2 Å, which take in those of longer bonds. Of the couplings, 2 are too small to tell from none, and taken as none. The fit has no separate term for 2 bonds within that reach. The fit misses the energies by 0.00 meV per spin, where those energies span 0.63 meV per spin. Divalent silver is like divalent copper, for which KCuF₃ came out over four times too warm, and it has hardly been tested here.", "All of one atom's couplings add up to: Ag +0.64 meV.", "In the model this order is stable against every small turn, so no spiral, canting or other order lies lower.", "In one direction its order has next to no stiffness, since its layers or chains are hardly coupled or since couplings cancel, and a lone layer or chain of such spins never quite orders. So the Monte Carlo's figure is only an estimate: the temperature at which the order spreads across the finite sample that was simulated, or across one of its layers. Whether and where the real crystal orders would depend on its anisotropy and on quantum fluctuations, which are left out.", "The magnons are from linear spin-wave theory without anisotropy, and some spins twist almost freely, at least in one direction, so no stiffness is given for the long waves.", "The remaining notes are on the crystal's structure and ground state.", "The magnetic order is undecided, since the lowest states are too close to rank with confidence."]}, "run_times": {"this_property": ["r²SCAN+rVV10 single point, 14 runs (30 atoms, spin-polarised): from 13 s to 17 s (both of those: 24 k-points) on 16 vCPUs (AMD EPYC), summing to 3.4 min.", "UppASD, classical Heisenberg Monte Carlo temperature scan with the model's ground state and spin waves (1 spin and 3 couplings per cell, supercells of some thousands of spins): 13 s on 16 vCPUs (Intel Xeon).", "Together these used 58 vCPU-minutes."]}}